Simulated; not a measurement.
{"formula": "In2Ga2Sn", "space_group": "C2/m", "property": "orbital make-up of the electronic states", "method": {"name": "r²SCAN, with Löwdin's projections of the states", "program": "our DFT code", "known_error": "In our tests on 61 crystals, our DFT code and VASP agreed within 0.05 eV on a centre and 1 point on a share nine times in ten, but another choice of orbitals often changes a share by 10 to 60% of itself, and typically moves a centre by 0.1 eV, or by 0.3 for an early metal's d and 0.7 for a metal's p."}, "notes": ["Our DFT code projects the states on free atoms' orbitals, made orthogonal by Löwdin's method, and our own script averages over energy, so counts and shares are approximate.", "A shell's centre is the mean energy of the middle 80% of its filled states, over all its element's atoms, and its marks are the means around their 10% and 90% points. Its count includes its share of the bonds, so a formally empty shell has one too.", "Energies are from the Fermi level, and states are counted down to −17 eV. A shell may have gaps between its marks, so its centre is a mean and needn't be a level. Weight in a distant band can pull a mark far out, and the centre too.", "Densities of states are of both spins, and are converged to about 5%, except beside narrow peaks and in dips. Those at the Fermi level are averaged over about 0.1 eV, so beside a steep edge they take in its tail.", "The rest of the states lies in shells that aren't named, such as most elements' outer s, or in no orbital, as between the atoms.", "These states are calculated without spin–orbit coupling, which would split In 5p and Sn 5p.", "The remaining notes are on the crystal's structure and ground state.", "r²SCAN puts grey tin, the reference for Sn, about 0.1 eV per atom too far below white tin, the metal (against the real difference in Mehl et al., arXiv:2010.07168). So a metal's formation energy can be about 0.1 eV too high for each Sn atom, as our fit to measured intermetallics also finds, with a wide scatter. That changes its energy above the hull only where elemental Sn is a competing phase."], "values": {"filled_shells": {"In 5s": {"electrons_per_atom": 1.3, "centre_eV": -4.61, "lower_mark_eV": -8.7, "upper_mark_eV": -1.0}, "In 5p": {"electrons_per_atom": 1.7, "centre_eV": -3.86, "lower_mark_eV": -9.0, "upper_mark_eV": -0.6}, "Ga 4s": {"electrons_per_atom": 1.2, "centre_eV": -5.43, "lower_mark_eV": -9.6, "upper_mark_eV": -1.3}, "Ga 4p": {"electrons_per_atom": 1.8, "centre_eV": -3.93, "lower_mark_eV": -8.6, "upper_mark_eV": -0.6}, "Sn 5s": {"electrons_per_atom": 1.6, "centre_eV": -6.53, "lower_mark_eV": -9.7, "upper_mark_eV": -1.9}, "Sn 5p": {"electrons_per_atom": 2.3, "centre_eV": -3.12, "lower_mark_eV": -7.5, "upper_mark_eV": -0.5}}, "states_at_the_fermi_level_per_eV_per_atom": 0.39, "mean_states_per_eV_per_atom_in_ranges_from_the_fermi_level": {"−1.5 to 0 eV": 0.43, "−0.3 to 0 eV": 0.42, "0 to 0.3 eV": 0.42, "0 to 1.5 eV": 0.44}, "shares_at_the_fermi_level_percent": {"Ga 4p": 27, "In 5p": 26, "Sn 5p": 19, "In 5s": 12, "Ga 4s": 10, "Sn 5s": 4, "the rest": 3}, "states_at_the_fermi_level_per_eV_per_atom_of_its_element": {"In 5s": 0.12, "In 5p": 0.25, "Ga 4s": 0.096, "Ga 4p": 0.26, "Sn 5s": 0.073, "Sn 5p": 0.38}}, "structure": {"cell": {"a": 17.367, "b": 4.161, "c": 3.288, "beta": 88.74}, "sites": [["In", "4i", 0.3919, 0, 0.5272], ["Ga", "4i", 0.2279, 0, 0.2468], ["Sn", "2a", 0, 0, 0]], "relaxed_in": "r²SCAN", "starting_structure": "a calculated one from the Alexandria database"}, "ground_state": {"method": "r²SCAN", "program": "our DFT code", "energy_above_hull_meV_per_atom": 114, "magnetic_order": "none"}, "notes_on_the_results": {"notes": ["Within 1.5 eV of the Fermi level the density of states, per eV and atom and averaged over about 0.1 eV, is highest (0.49) at the upper end of that range. Within 1.5 eV of the Fermi level it is lowest (0.39) at the Fermi level."]}, "run_times": {"this_property": ["Our DFT code, r²SCAN single point with density of states (5 atoms, 891 k-points, 5,120-point k-mesh for the density of states): 22 s on 16 vCPUs (AMD EPYC)."]}}